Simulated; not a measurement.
{"formula": "MgGa2TiO6", "space_group": "R3", "property": "Bader charges", "method": {"name": "r²SCAN, with Bader's analysis of the density", "program": "our DFT code", "known_error": "In our tests on over 100 crystals, our DFT code's and VASP's mean charges of an element differed by 0.01 e in the median, and by about 0.3 e at most, in perchlorates, where our DFT code's match a calculation with all the electrons."}, "notes": ["Sites are numbered by element in the order of the structure's list, and are given only where an element's atoms differ by 0.05 e or more.", "A Bader charge is not an oxidation state: in a salt it's usually smaller, and in an alloy it also counts how the atoms share the space.", "Our own script averages the atoms' charges, and gives any maximum of the density on a bond between two like atoms of a non-metal or metalloid to those atoms.", "The remaining notes are on the crystal's structure and ground state.", "In a wide-gap oxide of Ti, V, Nb, Ta, Mo or W, the gap in r²SCAN is typically 0 to 15% below the measured edge of absorption, by our tests."], "values": {"mean_charges_e": {"Mg": 1.76, "Ga": 2.0, "Ti": 2.35, "O": -1.35}, "charges_of_unlike_sites_e": {"O1": -1.32, "O2": -1.38}, "mean_basin_volumes_Å3": {"Mg": 4.6, "Ga": 7.2, "Ti": 6.9, "O": 12.2}}, "structure": {"cell": {"a": 5.025, "c": 13.615}, "sites": [["Mg", "3a", 0, 0, 0], ["Ga", "3a", 0, 0, 0.2144], ["Ga", "3a", 0, 0, 0.7078], ["Ti", "3a", 0, 0, 0.5004], ["O", "9b", 0.002, 0.315, 0.1079], ["O", "9b", 0.0445, 0.6803, 0.2713]], "relaxed_in": "r²SCAN", "starting_structure": "a calculated one from the Alexandria database"}, "ground_state": {"method": "r²SCAN", "program": "our DFT code", "energy_above_hull_meV_per_atom": 55, "magnetic_order": "none"}, "run_times": {"this_property": ["Our DFT code, r²SCAN single point with Bader charges (10 atoms, 432 k-points): 22 s on 4 vCPUs (AMD EPYC)."]}}